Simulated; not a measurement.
{"formula": "Sn2OBr2", "space_group": "C2/m", "property": "relaxed structure and formation energy", "method": {"name": "r²SCAN+rVV10", "program": "our DFT code"}, "notes": ["A learned potential took the relaxation's first steps, and DFT finished it. No distortion of lower symmetry was looked for, except any that an order of spins or orbitals brings, so the crystal may be unstable against one.", "The values with spin–orbit coupling rest on a further run, with no atom moved. All the others leave it out. In our tests on six compounds, our DFT code and VASP differed by 0.01 eV per atom on average in the coupling's effect on the formation energy.", "The hull is built from a list of measured and predicted phases of these elements, in the same method. Most of those were relaxed by a learned potential and then loosely by DFT, which in a few left the potential's cell as it was.", "A label such as Sn1 counts that element's sites, in the structure's order.", "Our list of phases has no other structure of this formula, so none was compared.", "The gap in r²SCAN+rVV10 is typically 20 to 30% too narrow, by our tests."], "structure": {"cell": {"a": 12.155, "b": 6.031, "c": 9.012, "beta": 124.36}, "sites": [["Sn", "4i", 0.062, 0, 0.3743], ["Sn", "4i", 0.313, 0, 0.8743], ["O", "4i", 0.1228, 0, 0.6469], ["Br", "4i", 0.1956, 0, 0.0849], ["Br", "4i", 0.4024, 0, 0.6156]], "relaxed_in": "r²SCAN+rVV10", "before_relaxation": {"source": "a calculated one from the Alexandria database", "space_group": "C2/m", "cell": {"a": 12.756, "b": 6.138, "c": 9.373, "beta": 124.57}, "sites": [["Sn", "4i", 0.0634, 0, 0.3815], ["Sn", "4i", 0.3028, 0, 0.8722], ["O", "4i", 0.1184, 0, 0.6465], ["Br", "4i", 0.1867, 0, 0.0751], ["Br", "4i", 0.3978, 0, 0.6343]]}}, "values": {"formation_energy_eV_per_atom": -1.052, "energy_above_hull_meV_per_atom": 33, "cohesive_energy_eV_per_atom": 3.6, "band_gap_eV": 1.67, "gap_is_direct": false, "least_direct_gap_eV": 1.84, "density_g_per_cm3": 5.03, "volume_Å3_per_atom": 27.27, "magnetic_order": "none", "formation_energy_with_spin_orbit_eV_per_atom": -1.04, "band_gap_with_spin_orbit_eV": 1.65, "least_direct_gap_with_spin_orbit_eV": 1.82, "dimensions_of_bonding": 3, "is_polar": false, "nearest_neighbours_Å": {"Sn–O": 2.05, "Sn–Br": 2.95}, "neighbours": {"Sn1": "2 O at 2.13 and 2.14 Å (77° apart), 4 Br (2 at 3.04, 1 at 3.42 and 1 at 3.51 Å) and 1 Sn at 3.36 Å [1 more Br at 3.77 Å]", "Sn2": "1 O at 2.05 Å and 4 Br (1 at 2.95, 2 at 3.05 and 1 at 3.08 Å)", "O": "3 Sn (1 at 2.05, 1 at 2.13 and 1 at 2.14 Å)", "Br1": "4 Sn (1 at 2.95, 2 at 3.05 and 1 at 3.51 Å)", "Br2": "4 Sn (2 at 3.04, 1 at 3.08 and 1 at 3.42 Å)"}, "lowest_mixture_of_other_formulas": [{"formula": "SnBr2", "space_group": "Pnma", "share_of_atoms": 0.6, "formation_energy_eV_per_atom": -0.832, "structure_is_from": "the Materials Project"}, {"formula": "SnO2", "space_group": "P4_2/mnm", "share_of_atoms": 0.3, "formation_energy_eV_per_atom": -1.953, "structure_is_from": "the Materials Project"}, {"formula": "Sn", "share_of_atoms": 0.1}], "energy_above_that_mixture_meV_per_atom": 33}, "notes_on_the_results": {"notes": ["Through its 2 O and 4 Br, Sn1 shares edges with 5 Sn, and corners with 6 Sn (Sn–Br–Sn 94 to 165°). Through its 1 O and 4 Br, Sn2 shares edges with 4 Sn, and corners with 6 Sn (Sn–Br–Sn 94 to 164°).", "The formation energy is relative to grey Sn, O₂ molecules and solid Br₂.", "The relaxed crystal is itself among the listed phases, one from Alexandria.", "No moments survive from a start with parallel spins.", "The band gap is indirect, from the zone-boundary point k = (0.5, 0.5, −0.5) to a point near k = (0, 0.44, 0). The least direct gap lies at the zone-boundary point k = (0.5, 0.5, −0.5). Here k is in the reciprocal axes of the conventional cell."], "on_the_method": {"known_error": "On compounds with a large volume per atom in our tests, it missed measured formation enthalpies by 0.06 eV per atom and volumes by 1.7% on average. Its competing phases and elements may have used any of our builds. Put on one zero, their energies agreed within 0.13 meV per atom in nine of ten, but about one magnetic run in fifty ended in another state."}}, "run_times": {"relaxation_and_ground_state": ["The learned potential PET-MAD, first guess at the structure, which DFT may not use (10 atoms): 9 s on 4 vCPUs (AMD EPYC).", "Our DFT code, r²SCAN+rVV10 single point, 2 runs (10 atoms): 9 s (30 k-points) and 15 s (45 k-points, spin-polarised) on 4 vCPUs (Intel Xeon).", "Our DFT code, r²SCAN+rVV10 relaxation, 2 runs (10 atoms): 6 s (45 k-points, 8 steps) and 11 s (144 k-points, 5 steps) on 16 vCPUs.", "Our DFT code, r²SCAN+rVV10 single point with band energies (10 atoms, 45 k-points, bands at 88 k-points): 10 s on 16 vCPUs (Intel Xeon).", "Our DFT code, r²SCAN+rVV10 single point with band energies, 3 runs (10 atoms, 45 k-points): from 10 s (bands at 15 k-points) to 14 s (bands at 30 k-points) on 4 vCPUs (Intel Xeon), summing to 38 s.", "Our DFT code, r²SCAN+rVV10+SOC single point with band energies (10 atoms, 30 k-points, bands at 13 k-points): 9 s on 16 vCPUs (Intel Xeon).", "Together these used 14 vCPU-minutes."]}}